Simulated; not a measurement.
{"formula": "MgInTiS4", "space_group": "Imma", "property": "electric field gradients and quadrupole couplings", "method": {"name": "r²SCAN", "program": "dft", "known_error": "In our tests on 74 crystals, none a known magnet or with a U, 83 quadrupole couplings lay typically 10% from the measured ones, but small ones can be far off, and in four salts with nearly degenerate d orbitals Fe's Mössbauer splittings were mostly 1.6 to 3 times too large."}, "notes": ["The gradients are for atoms at rest. Vzz is the tensor's principal value of largest size. A coupling is the size of eQVzz/h, for the isotope's tabulated quadrupole moment Q (Stone, IAEA, INDC(NDS)-0833, 2021). A site's number counts its element's sites in the structure's order.", "Spin–orbit coupling is left out, which can move the gradients at and beside In. In our tests it moved some heavy elements' by next to nothing, and Bi's in Bi₂Se₃ by over half.", "The gradients are those of the magnetic state, whose order, uneven filling of the orbitals or slight distortion can give a site a gradient or an asymmetry that the structure's symmetry forbids. Where it makes a site's atoms differ, the largest is given. An NQR line leaves out the hyperfine field of that order, which would split it.", "The remaining notes are on the crystal's structure and ground state.", "r²SCAN can choose the wrong magnetic order, or give one to a crystal that really has none."], "caution": "The crystal's structure or ground state is in some doubt; see the notes after the results.", "structure": {"cell": {"a": 7.332, "b": 7.536, "c": 10.797}, "sites": [["Mg", "4e", 0, 0.25, 0.6259], ["In", "4a", 0, 0, 0], ["Ti", "4c", 0.25, 0.25, 0.25], ["S", "8h", 0, 0.0204, 0.2463], ["S", "8i", 0.2427, 0.25, 0.0171]], "relaxed_in": "r²SCAN", "starting_structure": "a calculated one from the Materials Project"}, "values": {"sites": {"Mg": {"Vzz_1e21_V_per_m2": 0.34, "asymmetry": 0.5, "isotope": "25Mg", "quadrupole_coupling_size_MHz": 1.63, "highest_NQR_line_MHz": 0.468}, "In": {"Vzz_1e21_V_per_m2": 4.11, "asymmetry": 0.39, "Vzz_axis": "towards a neighbouring S", "isotope": "115In", "quadrupole_coupling_size_MHz": 76.8, "highest_NQR_line_MHz": 12.6}, "Ti": {"Vzz_1e21_V_per_m2": -6.57, "asymmetry": 0.78, "isotope": "49Ti", "quadrupole_coupling_size_MHz": 39.3, "highest_NQR_line_MHz": 7.87}, "S1": {"Vzz_1e21_V_per_m2": 1.31, "asymmetry": 0.52, "isotope": "33S", "quadrupole_coupling_size_MHz": 2.2, "highest_NQR_line_MHz": 1.15}, "S2": {"Vzz_1e21_V_per_m2": 2.78, "asymmetry": 0.76, "isotope": "33S", "quadrupole_coupling_size_MHz": 4.67, "highest_NQR_line_MHz": 2.55}}}, "ground_state": {"method": "r²SCAN", "program": "dft", "energy_above_hull_meV_per_atom": 55, "magnetic_order": "antiferromagnetic"}, "notes_on_the_results": {"notes": ["By Löwdin's projections, In's p orbital along the axis of Vzz holds 0.52 electrons, and the two across it 0.53 each on average. These counts move charge from anions to cations, so they compare only between sites with like neighbours, and to about 0.03 electron. In our tests an imbalance of under 0.2 electron followed the gradient poorly.", "The remaining notes are on the crystal's structure and ground state.", "Calculated moments can open a gap as narrow as this crystal's in one that is really a metal, as r²SCAN's do in TaSe₂, though a real gap may also be wider."]}, "run_times": {"this_property": ["r²SCAN single point with electric field gradients (14 atoms, 5×5×5 k-mesh, spin-polarised): 26 s on 16 vCPUs (AMD EPYC).", "r²SCAN single point (14 atoms, 5×5×5 k-mesh, spin-polarised): 28 s on 16 vCPUs (AMD EPYC).", "Together these used 14 vCPU-minutes."]}}